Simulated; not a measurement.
{"material": "amorphous Si₀.₆Zr₀.₄O₂ on Si", "family": "amorphous insulators on silicon, germanium and other cubic channels", "design": {"channel": "Si", "host": "Si", "guest": "Zr", "share": 0.4, "nitrogen": 0}, "what": "one periodic stack of amorphous Si₀.₆Zr₀.₄O₂ and Si(001), with two interfaces", "formula": "Zr16O96Si112", "method": "A stack is periodic, with two abrupt interfaces on Si(001), and has no native oxide, interlayer, hydrogen or fixed charge. The insulator has just enough extra anions to take the electrons of the faces' cut bonds. The insulator was melted and quenched between the faces by the learned potential PET-MAD, with every mass set to 25 u, under restraints that keep the channel whole, its back bonds free of anions, the anions apart and the film unpolarised. Then r²SCAN relaxed it for up to about eight steps at one k-point, with the channel's inner planes held, and lined up the two sides by the potentials at their atoms. The insulator's edges are medians over 6 cells of the glass alone, which PET-MAD quenched and r²SCAN relaxed. They are from PBE0 with 1/ε∞ of exact exchange, in one snapshot of PET-MAD's zero-point and 300 K vibrations. The channel's edges are HSE06's at r²SCAN's lattice, with the valence edge raised as spin–orbit coupling raises r²SCAN's. The code is our DFT code, but for the channel's lattice and spin–orbit shift and the glass's ε∞, which are VASP's.", "check_against_measurements": {"summary": "This method failed its check, against internal photoemission from one group on 12 channels and photoemission from seven groups on silicon. Between channels, a change in the insulator's conduction edge over the channel's valence edge was 0.68 eV off (root mean square), where 0.5 was allowed and predicting no change gives 0.70. A change of insulator was 0.69 eV off for electrons, against 0.64, and 0.87 for holes, against 0.92. Without silica, both were about twice as far off as predicting no change. Against internal photoemission, the conduction edges of insulators other than silica lay 0.5 eV too low on silicon, on average, and 0.5 eV too high on germanium. Barriers for holes were 0.7 eV too high on average, and Al₂O₃'s and HfO₂'s on silicon 0.9 to 2.3 eV too high. Nine of the alloy channels weren't compared, SiGe among them. The channel's gap, which the barrier for electrons subtracts, is unchecked, as are the density, the permittivity and the bonds.", "properties": {}}, "caveats": ["The potential feels no long-range field, and it sets where the ions near the interface end up, and so the interface's dipole. Melting eight pairs again in r²SCAN moved their mean barriers by up to 0.7 eV, and the standard errors leave that out.", "A stack has a gap if r²SCAN gives it over 0.3 eV at its one k-point. The others are averaged in, and the mean is unsound if they are the majority.", "By our own rule, a cell is partly crystallised if its cations' strongest Bragg peak is over half a perfect crystal's. Glassy ones have 0.15 to 0.4 of it, and some lie between.", "The hybrid's gaps of these glasses can miss those of real films by about 2 eV either way. Silica's is 9.9 eV against a measured 8.9 (Afanas'ev and Stesmans, 2000)."], "against_photoemission": "This very pair wasn't compared. In the check's Si₀.₆Hf₀.₄O₂ on Si, the insulator's conduction edge over the channel's valence edge is 0.28 eV above one group's measured value, and the barrier for holes is 1.22 eV above one group's measured value. In the check's SiO₂ on Si, the insulator's conduction edge over the channel's valence edge is 0.11 eV below the median of 3 series of measurements (whose values span 0.2 eV), and the barrier for holes is 1.13 eV above the median of 5 series of measurements (whose values span 0.5 eV). This design may miss by another amount.", "this_stack": {"electron_barrier_ev": 2.492, "hole_barrier_ev": 4.139, "r2scan_gap_at_one_k_point_ev": 0.752}, "mean_of_all_stacks": {"electron_barrier_ev": 2.07, "hole_barrier_ev": 4.562, "percent_with_a_gap": 100.0}, "partly_crystallised": false, "strongest_bragg_peak_of_the_cations": 0.275, "mean_atom_of_the_channel_faces": {"bonds_to_insulator_anions": 1.938, "bonds_to_insulator_cations": 0.0, "bonds_along_the_face": 0.0, "share_with_under_four_bonds": 0.062}, "largest_force_left_ev_angstrom": 0.033, "quench_ps": 13.8, "structure_from_learned_potential": {"lattice_angstrom": [[10.88, 0.0, 0.0], [0.0, 10.88, 0.0], [0.0, 0.0, 31.758]], "sites_fractional": [["Si", 0.0176, 0.0083, 0.4275], ["Si", 0.2077, 0.2289, 0.4294], ["Si", 0.9805, 0.464, 0.4299], ["Si", 0.2554, 0.7818, 0.4303], ["Si", 0.4633, 0.9682, 0.4141], ["Si", 0.7515, 0.2797, 0.434], ["Si", 0.52, 0.513, 0.4274], ["Si", 0.7248, 0.7283, 0.4305], ["Si", 0.1116, 0.3637, 0.382], ["Si", 0.3637, 0.1348, 0.3865], ["Si", 0.126, 0.8798, 0.3816], ["Si", 0.361, 0.6207, 0.3916], ["Si", 0.623, 0.3741, 0.3842], ["Si", 0.8626, 0.1235, 0.3922], ["Si", 0.6274, 0.8698, 0.3842], ["Si", 0.8802, 0.6249, 0.3906], ["Si", 0.9869, 0.2389, 0.3423], ["Si", 0.2521, 0.0025, 0.3408], ["Si", 0.9983, 0.7474, 0.3437], ["Si", 0.2448, 0.4968, 0.3444], ["Si", 0.4982, 0.2487, 0.343], ["Si", 0.7496, 0.002, 0.344], ["Si", 0.4904, 0.7425, 0.3441], ["Si", 0.7531, 0.5032, 0.3439], ["Si", 0.125, 0.125, 0.2998], ["Si", 0.375, 0.375, 0.2998], ["Si", 0.125, 0.625, 0.2998], ["Si", 0.375, 0.875, 0.2998], ["Si", 0.625, 0.125, 0.2998], ["Si", 0.875, 0.375, 0.2998], ["Si", 0.625, 0.625, 0.2998], ["Si", 0.875, 0.875, 0.2998], ["Si", 0.0, 0.0, 0.2569], ["Si", 0.25, 0.25, 0.2569], ["Si", 0.0, 0.5, 0.2569], ["Si", 0.25, 0.75, 0.2569], ["Si", 0.5, 0.0, 0.2569], ["Si", 0.75, 0.25, 0.2569], ["Si", 0.5, 0.5, 0.2569], ["Si", 0.75, 0.75, 0.2569], ["Si", 0.125, 0.375, 0.2141], ["Si", 0.375, 0.125, 0.2141], ["Si", 0.125, 0.875, 0.2141], ["Si", 0.375, 0.625, 0.2141], ["Si", 0.625, 0.375, 0.2141], ["Si", 0.875, 0.125, 0.2141], ["Si", 0.625, 0.875, 0.2141], ["Si", 0.875, 0.625, 0.2141], ["Si", 0.0, 0.25, 0.1713], ["Si", 0.25, 0.0, 0.1713], ["Si", 0.0, 0.75, 0.1713], ["Si", 0.25, 0.5, 0.1713], ["Si", 0.5, 0.25, 0.1713], ["Si", 0.75, 0.0, 0.1713], ["Si", 0.5, 0.75, 0.1713], ["Si", 0.75, 0.5, 0.1713], ["Si", 0.125, 0.125, 0.1285], ["Si", 0.375, 0.375, 0.1285], ["Si", 0.125, 0.625, 0.1285], ["Si", 0.375, 0.875, 0.1285], ["Si", 0.625, 0.125, 0.1285], ["Si", 0.875, 0.375, 0.1285], ["Si", 0.625, 0.625, 0.1285], ["Si", 0.875, 0.875, 0.1285], ["Si", 0.0025, 0.9968, 0.085], ["Si", 0.2514, 0.2544, 0.0849], ["Si", 0.0066, 0.4939, 0.0838], ["Si", 0.2489, 0.7546, 0.0871], ["Si", 0.502, 0.9995, 0.0852], ["Si", 0.7576, 0.2458, 0.0863], ["Si", 0.5009, 0.4959, 0.0878], ["Si", 0.7536, 0.7528, 0.0863], ["Si", 0.1373, 0.3749, 0.0365], ["Si", 0.3843, 0.1354, 0.0443], ["Si", 0.1332, 0.8796, 0.0413], ["Si", 0.3823, 0.6322, 0.0488], ["Si", 0.6265, 0.369, 0.047], ["Si", 0.8879, 0.1281, 0.0417], ["Si", 0.6369, 0.8825, 0.0426], ["Si", 0.8845, 0.6315, 0.0451], ["Si", 0.0378, 0.2173, 0.9952], ["Si", 0.2542, 0.0219, 0.0025], ["Si", 0.0296, 0.7307, 0.0005], ["Si", 0.2508, 0.5369, 0.0015], ["Si", 0.5307, 0.2324, 0.999], ["Si", 0.7427, 0.028, 0.9996], ["Si", 0.532, 0.7285, 0.0071], ["Si", 0.734, 0.5176, 0.0116], ["O", 0.3138, 0.5826, 0.4967], ["O", 0.1159, 0.1146, 0.4434], ["O", 0.016, 0.4991, 0.815], ["O", 0.2622, 0.8784, 0.9005], ["O", 0.0376, 0.7308, 0.5947], ["O", 0.9788, 0.7053, 0.5153], ["Si", 0.6745, 0.3874, 0.8136], ["O", 0.1439, 0.9351, 0.6166], ["O", 0.9706, 0.2495, 0.9504], ["O", 0.0731, 0.6112, 0.8921], ["O", 0.7067, 0.5345, 0.8181], ["Zr", 0.4868, 0.3042, 0.8912], ["O", 0.5024, 0.2649, 0.541], ["O", 0.863, 0.167, 0.7404], ["O", 0.6275, 0.9135, 0.5365], ["O", 0.1244, 0.2137, 0.6291], ["O", 0.6387, 0.2121, 0.698], ["O", 0.2463, 0.0558, 0.8463], ["O", 0.7209, 0.1967, 0.5527], ["Zr", 0.3879, 0.3199, 0.7711], ["O", 0.0839, 0.9079, 0.5388], ["Zr", 0.7194, 0.5472, 0.5945], ["O", 0.629, 0.6165, 0.9959], ["O", 0.6719, 0.8469, 0.7982], ["O", 0.5294, 0.6859, 0.5174], ["O", 0.9723, 0.7269, 0.6989], ["O", 0.051, 0.9992, 0.898], ["O", 0.4414, 0.0966, 0.8951], ["O", 0.7889, 0.4501, 0.97], ["O", 0.4812, 0.985, 0.8259], ["Si", 0.9498, 0.2854, 0.9014], ["O", 0.574, 0.5018, 0.7008], ["Si", 0.9821, 0.2102, 0.6429], ["O", 0.9446, 0.7474, 0.7923], ["Zr", 0.4592, 0.5935, 0.9167], ["Si", 0.9593, 0.6917, 0.9093], ["O", 0.6043, 0.8456, 0.6344], ["Si", 0.8576, 0.6315, 0.6988], ["O", 0.8976, 0.9256, 0.5936], ["O", 0.6374, 0.3189, 0.8572], ["Si", 0.4508, 0.5599, 0.5139], ["Si", 0.0376, 0.8776, 0.5869], ["O", 0.8975, 0.5105, 0.7308], ["O", 0.3931, 0.2967, 0.706], ["Si", 0.6336, 0.9679, 0.8259], ["O", 0.8974, 0.2404, 0.6026], ["Zr", 0.7637, 0.0802, 0.6948], ["O", 0.675, 0.2614, 0.4774], ["Si", 0.3908, 0.0906, 0.8459], ["O", 0.0547, 0.2082, 0.7854], ["Zr", 0.1075, 0.8107, 0.7299], ["O", 0.4362, 0.6918, 0.6775], ["Si", 0.0516, 0.8248, 0.4982], ["O", 0.37, 0.8213, 0.6171], ["O", 0.6329, 0.1254, 0.9874], ["O", 0.3742, 0.8762, 0.4401], ["Zr", 0.2002, 0.4444, 0.5112], ["O", 0.9566, 0.3257, 0.6751], ["O", 0.1859, 0.6762, 0.7632], ["O", 0.4529, 0.7386, 0.8827], ["O", 0.0815, 0.3286, 0.882], ["O", 0.3528, 0.964, 0.9703], ["O", 0.5607, 0.3637, 0.7812], ["Si", 0.1556, 0.1259, 0.7575], ["O", 0.4112, 0.3073, 0.6213], ["Si", 0.7665, 0.4899, 0.9214], ["O", 0.2549, 0.3094, 0.4671], ["Zr", 0.8649, 0.575, 0.7905], ["Si", 0.0034, 0.6262, 0.5598], ["O", 0.9749, 0.9148, 0.4654], ["O", 0.8123, 0.3406, 0.7979], ["O", 0.6925, 0.0901, 0.8048], ["Zr", 0.1472, 0.4768, 0.8561], ["O", 0.432, 0.4846, 0.5577], ["O", 0.6192, 0.4964, 0.9129], ["Si", 0.9747, 0.8448, 0.8281], ["O", 0.8067, 0.9856, 0.9556], ["O", 0.8838, 0.1726, 0.8755], ["O", 0.1425, 0.2, 0.7121], ["O", 0.7091, 0.0932, 0.6261], ["Si", 0.2684, 0.9033, 0.6423], ["O", 0.9084, 0.9771, 0.8252], ["Si", 0.2345, 0.5394, 0.7583], ["O", 0.8645, 0.3747, 0.4427], ["Zr", 0.5519, 0.3443, 0.6706], ["O", 0.9283, 0.0877, 0.6657], ["O", 0.2639, 0.4565, 0.802], ["O", 0.3765, 0.538, 0.741], ["O", 0.7929, 0.5972, 0.6563], ["O", 0.3258, 0.0379, 0.6557], ["O", 0.5523, 0.6235, 0.6115], ["Si", 0.651, 0.7711, 0.5227], ["O", 0.8286, 0.623, 0.9137], ["Si", 0.4928, 0.7435, 0.6332], ["O", 0.9853, 0.7663, 0.9525], ["O", 0.6817, 0.3442, 0.6217], ["Si", 0.4011, 0.3395, 0.5688], ["O", 0.2642, 0.3169, 0.5536], ["O", 0.5082, 0.4712, 0.4764], ["O", 0.1464, 0.1165, 0.9844], ["Si", 0.4872, 0.6139, 0.7163], ["O", 0.1499, 0.4468, 0.7316], ["O", 0.4091, 0.2348, 0.8336], ["Zr", 0.9997, 0.3357, 0.7328], ["O", 0.3324, 0.5369, 0.9593], ["O", 0.6218, 0.6223, 0.4284], ["O", 0.6846, 0.9546, 0.8741], ["Si", 0.7512, 0.2211, 0.6014], ["Si", 0.6691, 0.8021, 0.7492], ["O", 0.2961, 0.1568, 0.7706], ["O", 0.4901, 0.291, 0.9545], ["O", 0.8872, 0.5478, 0.5741], ["Si", 0.6425, 0.3, 0.5265], ["Zr", 0.8631, 0.9916, 0.8964], ["O", 0.061, 0.4875, 0.4706], ["O", 0.114, 0.9835, 0.754], ["O", 0.1154, 0.5335, 0.556], ["O", 0.9175, 0.8001, 0.8749], ["O", 0.8529, 0.3966, 0.8955], ["Zr", 0.4308, 0.899, 0.9168], ["O", 0.1739, 0.7789, 0.4727], ["O", 0.7316, 0.7699, 0.4792], ["O", 0.7701, 0.6906, 0.7388], ["O", 0.1313, 0.624, 0.9927], ["O", 0.6789, 0.4363, 0.5422], ["Zr", 0.2756, 0.2071, 0.6612], ["Zr", 0.7146, 0.9196, 0.592], ["O", 0.2234, 0.8368, 0.6857], ["O", 0.1203, 0.856, 0.8349], ["O", 0.4872, 0.7599, 0.9592], ["O", 0.3754, 0.4502, 0.8827], ["Zr", 0.8626, 0.1559, 0.8025], ["Si", 0.1674, 0.9518, 0.8714], ["O", 0.7011, 0.9193, 0.7198], ["O", 0.7276, 0.7283, 0.5644], ["O", 0.5442, 0.7204, 0.7463]]}, "structure_after_r2scan": {"lattice_angstrom": [[10.88, 0.0, 0.0], [0.0, 10.88, 0.0], [0.0, 0.0, 31.758]], "sites_fractional": [["Si", 0.0216, 0.0087, 0.4264], ["Si", 0.2115, 0.227, 0.4277], ["Si", 0.9824, 0.463, 0.4291], ["Si", 0.2575, 0.7797, 0.4283], ["Si", 0.4641, 0.9644, 0.4127], ["Si", 0.7554, 0.2787, 0.4314], ["Si", 0.5218, 0.5114, 0.4247], ["Si", 0.7256, 0.7266, 0.4284], ["Si", 0.1125, 0.3625, 0.3818], ["Si", 0.3677, 0.134, 0.3862], ["Si", 0.128, 0.88, 0.3806], ["Si", 0.3608, 0.6184, 0.3909], ["Si", 0.626, 0.3731, 0.3825], ["Si", 0.8649, 0.1217, 0.3921], ["Si", 0.6299, 0.8692, 0.3832], ["Si", 0.8835, 0.6251, 0.3908], ["Si", 0.9873, 0.2387, 0.3421], ["Si", 0.2536, 0.0029, 0.3403], ["Si", 0.999, 0.7479, 0.3431], ["Si", 0.2442, 0.4955, 0.3437], ["Si", 0.4994, 0.2487, 0.3421], ["Si", 0.7509, 0.0027, 0.3433], ["Si", 0.4893, 0.7417, 0.3437], ["Si", 0.7553, 0.5046, 0.3434], ["Si", 0.125, 0.125, 0.2998], ["Si", 0.375, 0.375, 0.2998], ["Si", 0.125, 0.625, 0.2998], ["Si", 0.375, 0.875, 0.2998], ["Si", 0.625, 0.125, 0.2998], ["Si", 0.875, 0.375, 0.2998], ["Si", 0.625, 0.625, 0.2998], ["Si", 0.875, 0.875, 0.2998], ["Si", 0.0, 0.0, 0.2569], ["Si", 0.25, 0.25, 0.2569], ["Si", 0.0, 0.5, 0.2569], ["Si", 0.25, 0.75, 0.2569], ["Si", 0.5, 0.0, 0.2569], ["Si", 0.75, 0.25, 0.2569], ["Si", 0.5, 0.5, 0.2569], ["Si", 0.75, 0.75, 0.2569], ["Si", 0.125, 0.375, 0.2141], ["Si", 0.375, 0.125, 0.2141], ["Si", 0.125, 0.875, 0.2141], ["Si", 0.375, 0.625, 0.2141], ["Si", 0.625, 0.375, 0.2141], ["Si", 0.875, 0.125, 0.2141], ["Si", 0.625, 0.875, 0.2141], ["Si", 0.875, 0.625, 0.2141], ["Si", 0.0, 0.25, 0.1713], ["Si", 0.25, 0.0, 0.1713], ["Si", 0.0, 0.75, 0.1713], ["Si", 0.25, 0.5, 0.1713], ["Si", 0.5, 0.25, 0.1713], ["Si", 0.75, 0.0, 0.1713], ["Si", 0.5, 0.75, 0.1713], ["Si", 0.75, 0.5, 0.1713], ["Si", 0.125, 0.125, 0.1285], ["Si", 0.375, 0.375, 0.1285], ["Si", 0.125, 0.625, 0.1285], ["Si", 0.375, 0.875, 0.1285], ["Si", 0.625, 0.125, 0.1285], ["Si", 0.875, 0.375, 0.1285], ["Si", 0.625, 0.625, 0.1285], ["Si", 0.875, 0.875, 0.1285], ["Si", 0.9998, 0.9983, 0.0845], ["Si", 0.2498, 0.2553, 0.0847], ["Si", 0.0047, 0.4946, 0.0836], ["Si", 0.2465, 0.756, 0.0867], ["Si", 0.5019, 0.9994, 0.085], ["Si", 0.7541, 0.2483, 0.0855], ["Si", 0.4995, 0.4962, 0.0876], ["Si", 0.7525, 0.753, 0.0859], ["Si", 0.1329, 0.3754, 0.0358], ["Si", 0.3807, 0.1335, 0.0442], ["Si", 0.1265, 0.8777, 0.0402], ["Si", 0.3778, 0.6303, 0.0489], ["Si", 0.6204, 0.3683, 0.045], ["Si", 0.8825, 0.1287, 0.0406], ["Si", 0.6348, 0.881, 0.0411], ["Si", 0.8794, 0.6284, 0.0441], ["Si", 0.0312, 0.2187, 0.9945], ["Si", 0.2452, 0.0237, 0.003], ["Si", 0.0243, 0.7258, 0.9994], ["Si", 0.2476, 0.5361, 0.0011], ["Si", 0.5244, 0.2284, 0.9976], ["Si", 0.7396, 0.0274, 0.9977], ["Si", 0.5259, 0.7261, 0.0073], ["Si", 0.7276, 0.5175, 0.0097], ["O", 0.3184, 0.581, 0.4921], ["O", 0.1194, 0.1141, 0.443], ["O", 0.0206, 0.4886, 0.8121], ["O", 0.2531, 0.8644, 0.8994], ["O", 0.0329, 0.7233, 0.5925], ["O", 0.981, 0.7012, 0.5125], ["Si", 0.6731, 0.3752, 0.8116], ["O", 0.1464, 0.9229, 0.6149], ["O", 0.9654, 0.2459, 0.9484], ["O", 0.0636, 0.6055, 0.8896], ["O", 0.7035, 0.5231, 0.8145], ["Zr", 0.4801, 0.3045, 0.8894], ["O", 0.5015, 0.2571, 0.5364], ["O", 0.8741, 0.1746, 0.7355], ["O", 0.6292, 0.9048, 0.5362], ["O", 0.1332, 0.1939, 0.6237], ["O", 0.645, 0.2057, 0.6953], ["O", 0.2522, 0.0374, 0.842], ["O", 0.7191, 0.1882, 0.5502], ["Zr", 0.3887, 0.3111, 0.7679], ["O", 0.0869, 0.9012, 0.5373], ["Zr", 0.7266, 0.5366, 0.5913], ["O", 0.6219, 0.6152, 0.992], ["O", 0.6722, 0.8433, 0.7923], ["O", 0.5347, 0.6782, 0.5157], ["O", 0.9782, 0.7151, 0.6964], ["O", 0.0511, 0.9964, 0.8932], ["O", 0.4419, 0.0818, 0.891], ["O", 0.7847, 0.4514, 0.9678], ["O", 0.4913, 0.9966, 0.8169], ["Si", 0.9479, 0.283, 0.8993], ["O", 0.5817, 0.4928, 0.6982], ["Si", 0.991, 0.1987, 0.6375], ["O", 0.9385, 0.7317, 0.7927], ["Zr", 0.4569, 0.5933, 0.9174], ["Si", 0.9503, 0.6866, 0.9073], ["O", 0.604, 0.8313, 0.6323], ["Si", 0.8634, 0.6191, 0.6962], ["O", 0.9001, 0.9211, 0.5918], ["O", 0.6311, 0.3078, 0.8547], ["Si", 0.4535, 0.5546, 0.5104], ["Si", 0.0386, 0.8698, 0.5848], ["O", 0.9037, 0.497, 0.7273], ["O", 0.3984, 0.2874, 0.702], ["Si", 0.6411, 0.9709, 0.8176], ["O", 0.9029, 0.2257, 0.5977], ["Zr", 0.7715, 0.0759, 0.6928], ["O", 0.6772, 0.2548, 0.4745], ["Si", 0.3935, 0.0843, 0.8417], ["O", 0.064, 0.1988, 0.7806], ["Zr", 0.1149, 0.8003, 0.7259], ["O", 0.4345, 0.6709, 0.6718], ["Si", 0.0541, 0.8215, 0.4959], ["O", 0.3719, 0.8071, 0.6123], ["O", 0.6279, 0.123, 0.9857], ["O", 0.3763, 0.8734, 0.4391], ["Zr", 0.2067, 0.4414, 0.5089], ["O", 0.9749, 0.32, 0.6679], ["O", 0.1902, 0.6674, 0.7604], ["O", 0.4553, 0.7381, 0.8833], ["O", 0.0801, 0.3287, 0.8809], ["O", 0.3405, 0.9716, 0.9684], ["O", 0.5622, 0.348, 0.778], ["Si", 0.1637, 0.115, 0.7531], ["O", 0.4182, 0.2978, 0.6171], ["Si", 0.76, 0.4846, 0.919], ["O", 0.2627, 0.3079, 0.4652], ["Zr", 0.866, 0.5576, 0.7882], ["Si", 0.0069, 0.6202, 0.5564], ["O", 0.9785, 0.914, 0.4641], ["O", 0.8124, 0.3321, 0.7971], ["O", 0.7054, 0.0847, 0.7928], ["Zr", 0.1504, 0.4743, 0.8549], ["O", 0.4267, 0.4756, 0.5531], ["O", 0.6121, 0.4855, 0.9102], ["Si", 0.9714, 0.8353, 0.8261], ["O", 0.8015, 0.9876, 0.9525], ["O", 0.8887, 0.1707, 0.8711], ["O", 0.1523, 0.1878, 0.7074], ["O", 0.7135, 0.0852, 0.6243], ["Si", 0.2741, 0.8913, 0.6385], ["O", 0.9141, 0.9708, 0.8201], ["Si", 0.2409, 0.5309, 0.7559], ["O", 0.865, 0.3758, 0.4423], ["Zr", 0.5576, 0.3361, 0.6677], ["O", 0.9345, 0.0818, 0.6628], ["O", 0.268, 0.4495, 0.7995], ["O", 0.3842, 0.531, 0.739], ["O", 0.7991, 0.5862, 0.6532], ["O", 0.3346, 0.0254, 0.6509], ["O", 0.5562, 0.6105, 0.6066], ["Si", 0.6556, 0.7639, 0.5209], ["O", 0.8184, 0.6182, 0.9089], ["Si", 0.4938, 0.7284, 0.6288], ["O", 0.9733, 0.7575, 0.9515], ["O", 0.6911, 0.3346, 0.6194], ["Si", 0.4014, 0.33, 0.5651], ["O", 0.2628, 0.3076, 0.5518], ["O", 0.5122, 0.4652, 0.4736], ["O", 0.1398, 0.1184, 0.9837], ["Si", 0.4918, 0.6042, 0.712], ["O", 0.1618, 0.4365, 0.7282], ["O", 0.3993, 0.2327, 0.8327], ["Zr", 0.0101, 0.3256, 0.7263], ["O", 0.3295, 0.5299, 0.9588], ["O", 0.6214, 0.622, 0.4277], ["O", 0.6958, 0.9642, 0.8653], ["Si", 0.7559, 0.2107, 0.5984], ["Si", 0.6771, 0.7937, 0.744], ["O", 0.304, 0.1443, 0.7669], ["O", 0.4807, 0.2821, 0.9522], ["O", 0.8924, 0.5355, 0.5688], ["Si", 0.6429, 0.2915, 0.5232], ["Zr", 0.8632, 0.9913, 0.8937], ["O", 0.0636, 0.4834, 0.4703], ["O", 0.1199, 0.9733, 0.7496], ["O", 0.1252, 0.5347, 0.5539], ["O", 0.9139, 0.799, 0.8736], ["O", 0.8459, 0.3898, 0.8934], ["Zr", 0.4185, 0.8975, 0.9179], ["O", 0.1763, 0.7756, 0.4709], ["O", 0.7348, 0.7687, 0.4774], ["O", 0.7748, 0.6776, 0.7357], ["O", 0.1299, 0.6241, 0.9897], ["O", 0.6779, 0.4273, 0.5401], ["Zr", 0.2838, 0.1951, 0.6562], ["Zr", 0.7169, 0.9087, 0.5909], ["O", 0.2337, 0.8248, 0.6825], ["O", 0.1178, 0.8433, 0.8323], ["O", 0.4713, 0.7587, 0.9605], ["O", 0.3695, 0.4519, 0.8811], ["Zr", 0.8745, 0.151, 0.7987], ["Si", 0.1669, 0.9406, 0.8681], ["O", 0.7177, 0.9077, 0.7141], ["O", 0.7345, 0.7198, 0.5621], ["O", 0.5495, 0.7179, 0.7384]]}, "definitions": "The barrier for holes is the channel's valence edge less the insulator's, and that for electrons is the insulator's conduction edge less the channel's. By our own rule, the glass's valence edge passes over one filled level for every 20 anions, which in oxides usually puts it 0.2 to 0.7 eV under the highest, and with nitrogen can put it further. Its conduction edge passes over up to as many empty levels that are spread over fewer than ten atoms.", "run_times": ["r²SCAN and HSE06 on the channel's crystal in our DFT code (8 atoms): 26 s on 16 vCPUs (Intel Xeon).", "melt, quench and vibrations of the glass with PET-MAD, 6 runs (105 atoms): 914 to 1,838 s each on 4 vCPUs (AMD EPYC, Intel Xeon).", "r²SCAN relaxation of the glass in our DFT code, 6 runs (105 atoms): 167 to 313 s each on 16 vCPUs (AMD EPYC).", "levels of the glass in our DFT code, once with HSE06 and twice with dielectric-dependent PBE0, 6 runs (105 atoms): 193 to 270 s each on 16 vCPUs (AMD EPYC).", "melt and quench of the insulator on the channel with PET-MAD, 10 runs (224 atoms): 1,053 to 1,274 s each on 16 vCPUs (AMD EPYC).", "r²SCAN relaxation of the stack in our DFT code, 10 runs (224 atoms): 107 to 397 s each on 16 vCPUs (AMD EPYC, Intel Xeon)."]}